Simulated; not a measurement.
{"property": "hyperfine couplings of a paramagnetic defect, as ESR and ENDOR would see them", "host": "4H-SiC", "formula": "SiC", "defect": "F on a site of C next to a vacancy of Si", "symbol": "F_C–v_Si", "charge": -2, "spin_S": "1/2", "lies_on": "the hexagonal site of Si and the quasi-cubic site of C", "method": "Every coupling is calculated by DFT, and not measured, in the plane-wave PAW program VASP 6.6.1 (a patched build), with the tensors as in Szász, Hornos, Marsman and Gali (Phys. Rev. B 88, 075202). Each is under its method's name: the screened hybrid HSE06; DD-PBE0, an unscreened hybrid with a share of 1/ε∞ = 0.151 of exact exchange (with ε∞ from r²SCAN in our DFT code); the meta-GGA r²SCAN; or the GGA PBEsol. With less exact exchange a trapped carrier tends to spread further. The cell has 160 sites, on r²SCAN's lattice from our DFT code, with the Γ point alone, a cutoff of 400 eV and the PAW files C, F and Si_GW. The starting structure and the spin came from an earlier search over sites, shapes and spins, in r²SCAN and HSE06 in our DFT code. HSE06 relaxed it at that spin, aiming at forces under 0.05 eV/Å. Each method was then made self-consistent at that one structure and spin, from HSE06's orbitals. To show the one k-point's error, which is probably smaller in the hybrids, PBEsol was also run on a 2×2×2 Monkhorst–Pack mesh. The contact term includes VASP's perturbative term for the core's polarisation at C and F, which VASP finds with a GGA's potential in every method. It leaves out the frozen core's polarisation at Si. The calculation is scalar-relativistic, with no spin–orbit coupling, and so has no g shift and no orbital term. It has no vibrations either. Nuclear spins, moments and abundances are from EasySpin's table, after Stone (IAEA INDC(NDS)-0658 and 0650).", "lab_check": "For nuclei other than transition-metal guests' own, the method passed its check against 73 measured couplings of 45 centres: HSE06's median error in a coupling's size was 7%, with 65 within 30%. DD-PBE0's was 7%, r²SCAN's 10% and PBEsol's 19%. HSE06's median error in 16 measured quadrupole couplings' sizes was 8%, and 58 of 71 centres had the point group of their source's model. Signs weren't checked, and many of the measured values were read from abstracts or from others' tables. Another 8 measured centres have no finished calculation.", "known_error": "In tests in HSE06 on a few centres, the largest coupling of the atom with the most spin changed by up to 7% in a cell twice as large (5 centres, in SiC, AlN, Si₃N₄ and HfO₂), by up to 3% with a higher cutoff and finer grids (9 centres), and by under 1% when relaxed further (10). In the first two of those tests, weaker couplings changed by up to 11% and 6%. All of those were at the Γ point. For five more centres in smaller cells of InGaZnO₄, In₂O₃ and ZnO, three of them at a mean-value point, the higher cutoff and finer grids changed none by over 4%. In narrower gaps the spin reaches further, and the errors are larger: for Se⁺ in Si, in PBEsol, 512 sites on a mesh changed the nearest Si's coupling by about 20%, and a weaker one by over a factor of two. Each PAW file was tested on a few small radicals or free ions, against all-electron X2C in PySCF in the same functional, with the coupling's operator by our own code. Each isotope below has VASP's error in a for the worst test with s-like spin, and for the worst with pure p or d spin, whose a comes from polarisation alone, where there was such a test. Those errors are percentages of the all-electron HSE06 value, and a positive one lies on the side away from zero. With p or d spin, much of r²SCAN's and PBEsol's difference from HSE06 in a is this error in the core's treatment, so b and the atoms' spins compare the functionals more fairly. The field gradients weren't tested in that way. Quadrupole couplings of B, Zn, Ga, Ge and In may be somewhat off. Searching 61 defects again, with three times the random moves, found a lower state at 7 of their 183 stable charges (4%).", "definitions": "Couplings are for H = S·A·I, with the state's whole spin S, and include the sign of the isotope's magnetic moment. The isotropic part a is the contact term. The axial part b is half of the dipolar principal value of largest size, so an axial tensor has a + 2b along its axis and a − b across it. At g = 2, 28.0 MHz splits a line by 1 mT. Vzz is the electric field gradient's principal value of largest size, and η is |Vxx − Vyy|/|Vzz|. In the methods other than HSE06, b and Vzz are from the principal values whose axes lie nearest to HSE06's. An atom's spin is the net spin, in electrons, of all the space that is nearer to it than to any other atom, so a vacancy's is shared among its neighbours. The parts by angular momentum are those within its PAW sphere, which misses much of a diffuse orbital and can take in some of a neighbour's. Places are in Å from the defect's middle. They and the axes are in the Cartesian frame of the primitive cell below. A small v is a vacancy.", "structure_in_HSE06": {"in_words": "One F lies 0.86 Å from a 4-fold site of C, with 1 Si at 1.63 Å. A 4-fold site of Si is empty, 1.68 Å from the F.", "atoms_as_element_x_y_z_spin": ["F -0.03 -0.58 -0.61 0.01", "Si 0.03 -1.08 -2.16 0.00", "C 0.02 0.54 2.62 0.05", "C 1.68 1.56 -0.09 0.05", "C -1.67 1.58 -0.11 0.69", "Si -1.31 -2.16 0.71 0.00", "Si 1.39 -2.15 0.71 0.00", "C -1.55 -0.27 -2.64 0.00", "C 1.60 -0.27 -2.62 0.00"]}, "spin_on_all_atoms_by_element": {"HSE06": {"C": 0.94, "F": 0.01, "Si": 0.05}, "DD-PBE0": {"C": 0.93, "F": 0.01, "Si": 0.06}, "r²SCAN": {"C": 0.95, "F": 0.01, "Si": 0.04}, "PBEsol": {"C": 0.9, "F": 0.01, "Si": 0.08}, "PBEsol on the mesh": {"C": 0.9, "F": 0.01, "Si": 0.09}}, "isotopes": {"¹⁹F": {"I": "1/2", "γ/2π_MHz/T": 40.078, "natural_abundance_percent": 100.0, "tests_on_radicals": {"with s-like spin": {"all_electron_a_in_HSE06_MHz": 999, "VASP's_error_percent": {"HSE06": -1, "r²SCAN": 7, "PBEsol": 0}}, "with pure p spin": {"all_electron_a_in_HSE06_MHz": 153, "VASP's_error_percent": {"HSE06": 32, "r²SCAN": 205, "PBEsol": 59}}, "VASP's_error_in_b_in_HSE06_percent": 1}}, "¹³C": {"I": "1/2", "γ/2π_MHz/T": 10.708, "natural_abundance_percent": 1.07, "tests_on_radicals": {"with s-like spin": {"all_electron_a_in_HSE06_MHz": 288, "VASP's_error_percent": {"HSE06": 1, "r²SCAN": 9, "PBEsol": 5}}, "with pure p spin": {"all_electron_a_in_HSE06_MHz": 83.2, "VASP's_error_percent": {"HSE06": 5, "r²SCAN": 40, "PBEsol": 19}}, "VASP's_error_in_b_in_HSE06_percent": 3}}, "²⁹Si": {"I": "1/2", "γ/2π_MHz/T": -8.465, "natural_abundance_percent": 4.6832, "tests_on_radicals": {"with s-like spin": {"all_electron_a_in_HSE06_MHz": -416, "VASP's_error_percent": {"HSE06": 1, "r²SCAN": -5, "PBEsol": 2}}, "with pure p spin": {"all_electron_a_in_HSE06_MHz": -145, "VASP's_error_percent": {"HSE06": 3, "r²SCAN": -15, "PBEsol": 8}}, "VASP's_error_in_b_in_HSE06_percent": -1}}}, "about_the_shells": "No symmetry was imposed on the runs. The approximate point group has those of the crystal's operations that keep the nearby atoms within 0.07 Å (0.2 Å in a flexible network, if its bonds match), and the main spins and their couplings within 15%, in HSE06 or on a mesh if one was run. Spins and tensors are averaged over it, since the supercell and its k-point often have less symmetry than the defect. Where they split like nuclei by more than that, the group found is too low. A shell is the nuclei of one element that lie about as far from the defect's middle and whose principal values match within about 5% of the largest, by symmetry or by chance. Its values are their mean, and its place, neighbours and axis are those of one of them. Only the defect's own atoms, those with the most spin and the most strongly coupled are given, and none that lies nearly as close to the defect's image in the next cell. The values are for one frozen structure, whose spin can be gathered on fewer atoms than ESR finds. A real centre that hops or tunnels between like distortions shows their average, and one on another of the host's sites may differ.", "approximate_point_group": "C1", "shells": [{"nucleus": "¹⁹F", "count": 1, "role": "the defect's own", "place_Å": "-0.03 -0.58 -0.61", "from_the_nearest_atom_with_the_most_spin_Å": 2.75, "neighbours": "1 Si at 1.63 Å", "spin_on_each_atom": {"HSE06": 0.013, "DD-PBE0": 0.012, "r²SCAN": 0.012, "PBEsol": 0.013, "PBEsol on the mesh": 0.014}, "spin_in_its_sphere_in_HSE06": {"p": 0.005}, "isotropic_a_MHz": {"PBEsol": 19.3, "PBEsol on the mesh": 6.29}, "core's_part_of_a_in_HSE06_MHz": -7.8, "axial_b_MHz": {"HSE06": 13.0, "DD-PBE0": 12.6, "r²SCAN": 13.2, "PBEsol": 12.1, "PBEsol on the mesh": 12.6}, "principal_values_in_HSE06_MHz": [61.8, 24.6, 21.1], "axis_of_b_in_HSE06": "0.79 -0.59 -0.16"}, {"nucleus": "¹³C", "count": 1, "role": "the one with the most spin in HSE06", "place_Å": "-1.67 1.58 -0.11", "neighbours": "3 Si at 1.83 to 1.84 Å", "spin_on_each_atom": {"HSE06": 0.694, "DD-PBE0": 0.653, "r²SCAN": 0.669, "PBEsol": 0.543, "PBEsol on the mesh": 0.547}, "spin_in_its_sphere_in_HSE06": {"s": 0.029, "p": 0.348}, "isotropic_a_MHz": {"HSE06": 124, "DD-PBE0": 112, "r²SCAN": 166, "PBEsol": 89.5, "PBEsol on the mesh": 89.1}, "core's_part_of_a_in_HSE06_MHz": -70.1, "axial_b_MHz": {"HSE06": 61.2, "DD-PBE0": 58.3, "r²SCAN": 60.9, "PBEsol": 48.0, "PBEsol on the mesh": 48.3}, "principal_values_in_HSE06_MHz": [246, 62.9, 62.8], "axis_of_b_in_HSE06": "0.83 -0.46 0.30"}, {"nucleus": "²⁹Si", "count": 1, "place_Å": "-1.50 1.49 -1.94", "from_the_nearest_atom_with_the_most_spin_Å": 1.84, "neighbours": "4 C at 1.84 to 1.89 Å", "spin_on_each_atom": {"HSE06": 0.009, "DD-PBE0": 0.01, "r²SCAN": 0.005, "PBEsol": 0.012, "PBEsol on the mesh": 0.011}, "spin_in_its_sphere_in_HSE06": {"s": -0.004, "p": -0.008, "d": 0.011}, "isotropic_a_MHz": {"HSE06": 31.8, "DD-PBE0": 28.3, "r²SCAN": 30.9, "PBEsol": 21.4, "PBEsol on the mesh": 21.2}, "axial_b_MHz": {"HSE06": 0.81, "DD-PBE0": 0.68, "r²SCAN": 0.71, "PBEsol": 0.41, "PBEsol on the mesh": 0.43}, "principal_values_in_HSE06_MHz": [33.5, 31.3, 30.7], "axis_of_b_in_HSE06": "0.51 -0.42 0.75"}, {"nucleus": "²⁹Si", "count": 1, "place_Å": "-2.99 0.55 0.62", "from_the_nearest_atom_with_the_most_spin_Å": 1.83, "neighbours": "4 C at 1.83 to 1.92 Å", "spin_on_each_atom": {"HSE06": 0.01, "DD-PBE0": 0.011, "r²SCAN": 0.007, "PBEsol": 0.014, "PBEsol on the mesh": 0.014}, "spin_in_its_sphere_in_HSE06": {"s": -0.004, "p": -0.008, "d": 0.011}, "isotropic_a_MHz": {"HSE06": 31.5, "DD-PBE0": 27.8, "r²SCAN": 30.5, "PBEsol": 20.7, "PBEsol on the mesh": 20.5}, "axial_b_MHz": {"HSE06": 0.92, "DD-PBE0": 0.8, "r²SCAN": 0.83, "PBEsol": 0.49, "PBEsol on the mesh": 0.54}, "principal_values_in_HSE06_MHz": [33.3, 31.0, 30.1], "axis_of_b_in_HSE06": "0.98 -0.15 0.11"}, {"nucleus": "²⁹Si", "count": 1, "place_Å": "-1.48 3.24 0.62", "from_the_nearest_atom_with_the_most_spin_Å": 1.83, "neighbours": "4 C at 1.83 to 1.91 Å", "spin_on_each_atom": {"HSE06": 0.007, "DD-PBE0": 0.007, "r²SCAN": 0.003, "PBEsol": 0.009, "PBEsol on the mesh": 0.009}, "spin_in_its_sphere_in_HSE06": {"s": -0.004, "p": -0.008, "d": 0.01}, "isotropic_a_MHz": {"HSE06": 31.5, "DD-PBE0": 27.9, "r²SCAN": 30.5, "PBEsol": 20.9, "PBEsol on the mesh": 21.4}, "axial_b_MHz": {"HSE06": 0.77, "DD-PBE0": 0.63, "r²SCAN": 0.65, "PBEsol": 0.34, "PBEsol on the mesh": 0.32}, "principal_values_in_HSE06_MHz": [33.1, 31.0, 30.6], "axis_of_b_in_HSE06": "-0.63 0.77 -0.06"}, {"nucleus": "¹³C", "count": 1, "place_Å": "0.02 0.54 2.62", "from_the_nearest_atom_with_the_most_spin_Å": 3.38, "neighbours": "3 Si at 1.79 to 1.80 Å", "spin_on_each_atom": {"HSE06": 0.05, "DD-PBE0": 0.056, "r²SCAN": 0.057, "PBEsol": 0.065, "PBEsol on the mesh": 0.047}, "spin_in_its_sphere_in_HSE06": {"s": 0.004, "p": 0.026}, "isotropic_a_MHz": {"r²SCAN": 24.4, "PBEsol": 17.3, "PBEsol on the mesh": 11.8}, "core's_part_of_a_in_HSE06_MHz": -4.85, "axial_b_MHz": {"HSE06": 4.73, "DD-PBE0": 5.18, "r²SCAN": 5.39, "PBEsol": 5.62, "PBEsol on the mesh": 4.1}, "principal_values_in_HSE06_MHz": [31.1, 17.1, 16.8], "axis_of_b_in_HSE06": "0.26 -0.06 0.96"}, {"nucleus": "¹³C", "count": 1, "place_Å": "1.68 1.56 -0.09", "from_the_nearest_atom_with_the_most_spin_Å": 3.35, "neighbours": "3 Si at 1.78 to 1.79 Å", "spin_on_each_atom": {"HSE06": 0.054, "DD-PBE0": 0.07, "r²SCAN": 0.069, "PBEsol": 0.116, "PBEsol on the mesh": 0.124}, "spin_in_its_sphere_in_HSE06": {"s": 0.004, "p": 0.028}, "isotropic_a_MHz": {"HSE06": 20.5, "DD-PBE0": 22.9, "r²SCAN": 25.9, "PBEsol": 29.5, "PBEsol on the mesh": 32.4}, "core's_part_of_a_in_HSE06_MHz": -5.33, "axial_b_MHz": {"HSE06": 5.15, "DD-PBE0": 6.51, "r²SCAN": 6.5, "PBEsol": 10.1, "PBEsol on the mesh": 10.8}, "principal_values_in_HSE06_MHz": [30.8, 15.5, 15.3], "axis_of_b_in_HSE06": "0.93 0.32 -0.19"}, {"nucleus": "¹³C", "count": 1, "place_Å": "-4.57 1.44 -0.02", "from_the_nearest_atom_with_the_most_spin_Å": 2.91, "neighbours": "4 Si at 1.88 to 1.92 Å", "spin_on_each_atom": {"HSE06": 0.035, "DD-PBE0": 0.035, "r²SCAN": 0.036, "PBEsol": 0.035, "PBEsol on the mesh": 0.035}, "spin_in_its_sphere_in_HSE06": {"s": 0.003, "p": 0.019}, "isotropic_a_MHz": {"HSE06": 19.4, "DD-PBE0": 18.2, "r²SCAN": 21.2, "PBEsol": 16.1, "PBEsol on the mesh": 18.3}, "core's_part_of_a_in_HSE06_MHz": -3.53, "axial_b_MHz": {"HSE06": 3.74, "DD-PBE0": 3.75, "r²SCAN": 3.87, "PBEsol": 3.63, "PBEsol on the mesh": 3.54}, "principal_values_in_HSE06_MHz": [26.9, 15.8, 15.5], "axis_of_b_in_HSE06": "0.97 -0.22 0.13"}], "agreement_between_methods": {"about": "Each is against HSE06. The overlap is 1 − Σ|s − s′|/Σ(|s| + |s′|) over all atoms, and is 1 where their spins are the same. The counts and the mean are over the shells above that have a principal value of 5 MHz or more in HSE06, and the mean is of the changes' sizes, in the principal value whose axis lies nearest to that of HSE06's largest.", "DD-PBE0": {"overlap_of_the_atoms'_spins": 0.96, "shells_with_the_same_sign_of_a": "8 of 8", "same_strongest_shell": true, "mean_change_in_the_largest_principal_value_percent": 9}, "r²SCAN": {"overlap_of_the_atoms'_spins": 0.96, "shells_with_the_same_sign_of_a": "8 of 8", "same_strongest_shell": true, "mean_change_in_the_largest_principal_value_percent": 10}, "PBEsol": {"overlap_of_the_atoms'_spins": 0.85, "shells_with_the_same_sign_of_a": "8 of 8", "same_strongest_shell": true, "mean_change_in_the_largest_principal_value_percent": 30}}, "host_crystal": {"space_group": "P6_3mc", "primitive_cell_Å": ["3.0779 0.0000 0.0000", "-1.5390 2.6655 0.0000", "0.0000 0.0000 10.0772"], "supercell_matrix": [[0, 4, 0], [2, -1, -1], [-5, -2, 0]], "nearest_image_Å": 12.3}, "run_times": ["a rough start in PBEsol or PBEsol+U, an HSE06 relaxation, and the couplings in HSE06 and then in the three other methods, and in PBEsol on a mesh, in VASP (159 atoms): 5,509 s on 16 vCPUs (AMD EPYC)."]}